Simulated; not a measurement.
{"formula": "V2O5", "space_group": "Pmmn", "property": "the band gap as a Kohn–Sham gap plus an explicit derivative discontinuity", "method": {"name": "the GLLB-SC potential, starting from the crystal as relaxed in r²SCAN+rVV10", "program": "GPAW 26.7.0", "run_in": "GLLB-SC", "in_general": "Kuisma and colleagues' potential (2010) models exact exchange, and jumps when an electron is added. It runs self-consistently on the ground state's structure, in any antiferromagnetic order, without spin–orbit coupling. Against measured gaps (Tran and Blaha's list, 2017), at measured cells, ours err by 0.35 eV without bias for 29 common s–p semiconductors. They average 0.8 eV too high for 19 wide-gap insulators, and 0.9 too low for four copper(I) compounds. GPAW gives the levels and the discontinuity, and our own scripts find the band edges. Any check in JDFTx uses pseudopotentials from an atomic solver of our own, since it can't read GPAW's files."}, "values": {"band_gap_in_GLLB-SC_in_eV": 3.24, "excess_of_the_least_direct_gap_over_the_band_gap_in_GLLB-SC_in_eV": 0.27}, "structure": {"origin_choice": 2, "cell": {"a": 3.535, "b": 11.564, "c": 4.222}, "sites": [["V", "4e", 0.25, 0.1018, 0.1118], ["O", "2a", 0.25, 0.25, 1.0064], ["O", "4e", 0.25, 0.1032, 0.4852], ["O", "4e", 0.25, 0.5687, 0.9962]], "relaxed_in": "r²SCAN+rVV10", "starting_structure": "a measured one from the Crystallography Open Database"}, "notes_on_the_results": {"notes": ["Band gap in GLLB-SC, by GPAW, on the structure that r²SCAN+rVV10 gave: 3.24 eV, indirect, from the zone-boundary point k = (0.5, 0, 0.5) to Γ. The least direct gap is 3.51 eV, at the zone-boundary point k = (0, 0, 0.5). Here k is in the reciprocal axes of the conventional cell.", "The Kohn–Sham levels lie 2.57 eV apart, and the derivative discontinuity raises the empty ones by 0.67 eV.", "Band gap in r²SCAN+rVV10 itself, by our DFT code in the ground state: 2.05 eV, indirect, from a point near k = (0.47, 0, 0.5) to Γ."]}, "run_times": {"this_calculation": ["GPAW, GLLB-SC ground state and band-edge search (14 atoms, 48 k-points): 3.7 min on 16 vCPUs (AMD EPYC)."]}}